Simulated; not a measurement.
{"formula": "Y2Ag2Se3S", "space_group": "Cm", "property": "band gap", "method": {"name": "HSE06, without phonons or spin–orbit coupling, but for the values that name the coupling", "program": "dft", "known_error": "In our tests on 80 compounds of Cu or Ag, HSE06 missed the measured gap by 0.35 eV on average, and was usually too narrow."}, "structure": {"cell": {"a": 9.388, "b": 9.634, "c": 4.229, "beta": 90.67}, "sites": [["Ag", "4b", 0, 0.249, 0], ["Y", "2a", 0.2373, 0, 0.7561], ["Y", "2a", 0.7524, 0, 0.2], ["Se", "2a", 0.4467, 0, 0.2575], ["Se", "4b", 0.248, 0.2977, 0.7051], ["S", "2a", 0.0462, 0, 0.2429]], "relaxed_in": "r²SCAN", "starting_structure": "a calculated one from the Open Quantum Materials Database"}, "values": {"band_gap_eV": 1.82, "gap_type": "direct", "valence_top_at": "Γ", "conduction_bottom_at": "Γ", "least_direct_gap_eV": 1.82, "band_gap_with_spin_orbit_eV": 1.82}, "ground_state": {"method": "r²SCAN", "program": "dft", "energy_above_hull_meV_per_atom": 11, "band_gap_eV": 1.34, "magnetic_order": "none"}, "notes_on_the_results": {"notes": ["Spin–orbit coupling doesn't change the gap in r²SCAN on this structure, and so is taken not to change HSE06's."]}, "run_times": {"this_property": ["HSE06 single point with band energies (8 atoms, 105 k-points, bands at 4 k-points): 78 s on 16 vCPUs (AMD EPYC).", "r²SCAN+SOC single point with band energies (8 atoms, 48 k-points, with a search for the band edges over many further k-points): 29 s on 16 vCPUs (AMD EPYC).", "Together these used 29 vCPU-minutes.", "Of these, the runs added for a study of the band edges with spin–orbit coupling (methods run: r²SCAN+SOC) used 7.7 vCPU-minutes.", "A calculation may also rest on runs that weren't added for it."]}}